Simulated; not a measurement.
{"formula": "MnFe5", "space_group": "Amm2", "property": "electric field gradients and quadrupole couplings", "method": {"name": "r²SCAN", "program": "dft", "known_error": "In our tests on 74 crystals, none a known magnet or with a U, 83 quadrupole couplings lay typically 10% from the measured ones, but small ones can be far off, and in four salts with nearly degenerate d orbitals Fe's Mössbauer splittings were mostly 1.6 to 3 times too large."}, "notes": ["The gradients are for atoms at rest. Vzz is the tensor's principal value of largest size. A coupling is the size of eQVzz/h, for the isotope's tabulated quadrupole moment Q (Stone, IAEA, INDC(NDS)-0833, 2021). A site's number counts its element's sites in the structure's order.", "The gradients are those of the magnetic state, whose order, uneven filling of the orbitals or slight distortion can give a site a gradient or an asymmetry that the structure's symmetry forbids. Where it makes a site's atoms differ, the largest is given. An NQR line leaves out the hyperfine field of that order, which would split it.", "The remaining notes are on the crystal's structure and ground state.", "r²SCAN puts the magnetic metals Cr, Fe and Co too low in energy beside many of their compounds, so one that has been made can seem unstable, most of all where that element is among its competing phases.", "r²SCAN can give a metal moments that are too large, or that the real one lacks, and can choose the wrong order."], "structure": {"cell": {"a": 4.294, "b": 2.462, "c": 14.309}, "sites": [["Mn", "2a", 0, 0, 0], ["Fe", "2a", 0, 0, 0.3348], ["Fe", "2a", 0, 0, 0.6704], ["Fe", "2b", 0.5, 0, 0.0959], ["Fe", "2b", 0.5, 0, 0.4254], ["Fe", "2b", 0.5, 0, 0.7607]], "relaxed_in": "r²SCAN", "starting_structure": "a calculated one from the Alexandria database"}, "values": {"sites": {"Mn": {"Vzz_1e21_V_per_m2": 3.15, "asymmetry": 0.57, "Vzz_axis": "along b (towards a neighbouring Mn)", "isotope": "55Mn", "quadrupole_coupling_size_MHz": 25.2, "highest_NQR_line_MHz": 7.15}, "Fe1": {"Vzz_1e21_V_per_m2": 0.75, "asymmetry": 0.75}, "Fe2": {"Vzz_1e21_V_per_m2": -1.19, "asymmetry": 0.31}, "Fe3": {"Vzz_1e21_V_per_m2": -1.91, "asymmetry": 0.28}, "Fe4": {"Vzz_1e21_V_per_m2": -1.02, "asymmetry": 0.61}, "Fe5": {"Vzz_1e21_V_per_m2": -1.33, "asymmetry": 0.33}}}, "ground_state": {"method": "r²SCAN", "program": "dft", "energy_above_hull_meV_per_atom": 150, "magnetic_order": "ferromagnetic"}, "notes_on_the_results": {"notes": ["By Löwdin's projections, Mn's d orbitals hold 5.77 electrons, and dxy + dx²−y² − (dxz + dyz)/2 − dz² is +0.06, with z along the axis of Vzz. These counts move charge from anions to cations, so they compare only between sites with like neighbours, and to about 0.03 electron. A positive imbalance makes Vzz more positive, but uneven p orbitals, which aren't counted, often outweigh it.", "At Fe1, Fe2, Fe3, Fe4 and Fe5, a coarser mesh of k-points may change the gradient by up to a quarter, or by 0.04 × 10²¹ V/m² where it is small."]}, "run_times": {"this_property": ["r²SCAN single point with electric field gradients, 2 runs (6 atoms, spin-polarised): 79 s (2,880 k-points) and 2.1 min (5,390 k-points) on 16 vCPUs (AMD EPYC).", "r²SCAN single point (6 atoms, 1,120 k-points, spin-polarised): 2.5 min on 4 vCPUs (AMD EPYC).", "Together these used 66 vCPU-minutes."]}}